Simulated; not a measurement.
{"property": "core-level binding energies and their shifts (XPS)", "surface": "bare cubic TaN(100), distorted", "species": "Si2Cl6 (hexachlorodisilane), adsorbed whole. 5 of its Cl are each bonded to 1 Ta of the surface; 1 of its Si is bonded to 1 N of the surface; 1 of its Si is bonded to 1 Ta of the surface.", "structure_from": "r²SCAN+rVV10 in our DFT code relaxed it, after a search with a learned potential. It's the lowest structure found in which the adsorbate stays whole, and its reactions, which may lead lower, weren't searched for. In that functional it lies at -5.07 eV from the clean slab and the free adsorbate.", "slab": "The slab was cut from the bulk crystal, with 3 atomic layers. The lowest is held at the bulk's places. The best arrangements from annealing with the learned potential PET-MAD-S were at most 0.01 eV lower in DFT. Here its cell has 48 Ta, 48 N, 2 Si and 6 Cl in all, on 1.54 nm², which makes 0.65 of the added species per nm². Real cubic TaN has vacancies. This perfect, thin slab distorts, which lifts one top N in four and lowers the energy by about 0.17 eV for each top Ta. That pattern is this cell's, not a measured one, and an adsorbate can change it. The clean face is metastable, as a rearranged form of a slab of 64 atoms lies about 0.9 eV lower in r²SCAN+rVV10.", "definition": "A binding energy is the energy that takes one electron out of that atom's core shell, with the other electrons relaxed and the nuclei held, as in the main line of an X-ray photoelectron spectrum (XPS). It counts from the Fermi level. For a shift from a gas, the clean face's work function is added. A shift is this line less the other, so that a positive one is a higher binding energy. Its initial-state part is the change in the depth of the shell's Kohn–Sham level without a hole, and its final-state part is the rest, which is negative where the hole is better screened. Satellites, multiplets and vibrations are left out.", "method": "Plane-wave PAW DFT in VASP 6.6.1, in r²SCAN, RPBE and PBEsol, all on that one structure, with a cutoff of 450 eV, real-space projectors, Gaussian smearing of 0.15 eV, a Γ-centred 3×3 mesh, and the Coulomb kernel cut off across the vacuum. The PAW files are Ta_pv, N_GW, Si_GW and Cl_GW. Each energy is the difference of two self-consistent total energies, with and without the hole (ΔSCF). The hole is spherical and has no spin, and the rest of the core is frozen. The runs have no spin. The electron goes to the Fermi level. Our own classical correction, for a charge and its mirror image with the calculated dipole, takes out the repulsion of the hole's periodic images. Charges are Bader's, from critic2, and count the hole's own. They're only a rough guide to a shift, since a hole makes its atom's basin swell, and the border between two atoms of one element moves easily. So a species' gain of Bader electrons overstates what the hole draws from the slab, most of all where its atom is bonded to the surface. A bond here is a distance within about 0.4 Å of the sum of two covalent radii.", "scale": "The calculation gives only differences, so each functional is made to match one measured line of each element, which no shift depends on: Si 2p3/2 at 107.1 eV in SiH4 gas (our estimate from the 107.3 eV that Ozaki et al., 2016 give for Si 2p, which we take for the doublet's centre); Cl 2p3/2 at 207.39 eV in HCl gas (as given by Beach, 1985); Ta 4f7/2 at 21.6 eV from the Fermi level in tantalum (as given by the X-Ray Data Booklet); N 1s at 405.52 eV in NH3 gas (as given by Jana and Herbert, 2023).", "known_errors": "Our lab check was on faces of metals, clean and with atoms or small molecules. r²SCAN missed 19 measured shifts of the substrate's own top atoms by 0.07 eV on average, or 20% of their mean size (RPBE by 0.06 eV and PBEsol by 0.06 eV), and by 0.1 at most, and had the right sign in 15 of the 15 of 0.2 eV or more. It missed 34 binding energies by 0.20 eV on average, or 0.05% (RPBE by 0.26 eV and PBEsol by 0.27 eV), and by 0.7 at most. In a change of those from one species or surface to another it missed by 0.29 eV, or 23% of the changes' mean size. That met our own marks. It had no case like this one, with such a species on this sort of substrate, so these values' errors may be larger. The scale of Ta is set in a metallic crystal, and carries over to other materials less well. On such scales r²SCAN's binding energies of gases were off from measurements by -0.1 to +0.1 eV for Sn, -1.2 to -0.3 eV for Ti, -1.1 to -0.3 eV for Cr, +0.3 to +0.4 eV for Fe and +0.2 to +0.9 eV for Co (at most 0.3%), and no other element was tested. A distance between such a line and another element's has that error too, and shifts between like compounds should be surer. On the molecules by which we chose the PAW files, r²SCAN's shifts differed on average from those of all-electron PySCF, whose whole core relaxes, by 0.18 eV for Si (7%; 6 molecules; 0.11 eV in the final-state part alone), 0.09 eV for Cl (3%; 7 molecules; 0.03 eV in the final-state part alone), 0.19 eV for Ta (6%; 3 molecules; 0.07 eV in the final-state part alone) and 0.04 eV for N (1%; 8 molecules; 0.02 eV in the final-state part alone). In tests on Al, Cu or Ru, a line moved by 0.02 eV on average and 0.07 at most with the holes twice as far apart, at the same coverage (6 holes, in PBEsol); by 0.01 eV on average and 0.02 at most with a finer k-mesh (6 holes, in PBEsol); by 0.04 eV on average and 0.14 at most with a cutoff of 600 eV and exact projectors (6 holes, in r²SCAN). At the top of a tall species the holes' distance moved one by 0.11 eV. No thicker slab of a metal was tested. No shift of a surface species from a free molecule was checked against measurements, and such a one also has the error of the face's vacuum level. The lines are for this coverage, and include the field of the species in the other cells. In three PBEsol tests outside metals, a quarter of the coverage moved a line by 0.14 to 0.37 eV, or 14 to 27% of the species' change to the vacuum level. A line also depends on its structure: bonds 0.02 Å shorter moved one molecule's Hf 4f by 0.22 eV.", "doubts_on_the_structure": ["It counts as whole, but has 3 Si–Cl bonds stretched by over 18%, and so has gone part of the way to a reaction."], "substrate": {"about": "Its own lines are of a hole in a supercell of 128 atoms of the bulk crystal, at the slab's calculated lattice. The scales' crystals have lattices of their own, so even a pure metal's line can differ a little from the one that sets its scale.", "doubt": "Ta's levels in the clean slab's middle lie 0.8 eV higher than the bulk's, from the Fermi level in r²SCAN. So the slab is probably too thin, or too distorted, and its lines and shifts may be off by as much.", "binding_energy_eV": {"Ta 4f7/2": {"r²SCAN": 24.02, "RPBE": 23.92, "PBEsol": 23.89}, "N 1s": {"r²SCAN": 398.42, "RPBE": 398.45, "PBEsol": 398.64}}, "clean_face's_work_function_eV": {"r²SCAN": 3.28, "RPBE": 3.18, "PBEsol": 3.49}, "work_function_with_the_species_in_r²SCAN_eV": 4.19}, "lines": [{"line": "Si 2p3/2", "atom": "Si1", "which_is": "Si in Si2Cl6, bonded to 3 Cl, and to N of the surface", "atoms_like_it_with_itself": 1, "bond_lengths_ang": {"Cl": [2.5, 2.51, 2.52], "surface N": [1.78]}, "height_over_the_clean_face's_outermost_heavy_atom_ang": 2.1, "binding_energy_eV": {"r²SCAN": 100.93, "RPBE": 100.92, "PBEsol": 101.01}, "shifts": [{"from": "free Si2Cl6's Si bonded to 3 Cl and Si", "eV": {"r²SCAN": -4.98, "RPBE": -4.85, "PBEsol": -4.55}, "initial-state_part_in_r²SCAN_eV": -2.33, "final-state_part_in_r²SCAN_eV": -2.65}], "in_r²SCAN": {"bader_charge_without_and_with_the_hole_e": [1.43, 1.05], "species'_gain_of_bader_electrons_with_the_hole": 1.07, "correction_for_the_hole's_images_already_included_eV": 0.0}}, {"line": "Cl 2p3/2", "atom": "Cl2", "which_is": "Cl in Si2Cl6, bonded to Si, and to Ta of the surface", "atoms_like_it_with_itself": 3, "bond_lengths_ang": {"Si": [2.5], "surface Ta": [2.52]}, "height_over_the_clean_face's_outermost_heavy_atom_ang": 1.9, "binding_energy_eV": {"r²SCAN": 199.06, "RPBE": 199.05, "PBEsol": 199.05}, "shifts": [{"from": "free Si2Cl6's Cl bonded to Si", "eV": {"r²SCAN": -4.12, "RPBE": -4.1, "PBEsol": -3.89}, "initial-state_part_in_r²SCAN_eV": -1.58, "final-state_part_in_r²SCAN_eV": -2.54}], "in_r²SCAN": {"bader_charge_without_and_with_the_hole_e": [-0.66, -0.03], "species'_gain_of_bader_electrons_with_the_hole": 0.55, "correction_for_the_hole's_images_already_included_eV": -0.01}}, {"line": "Cl 2p3/2", "atom": "Cl3", "which_is": "Cl in Si2Cl6, bonded to Si, and to Ta of the surface", "atoms_like_it_with_itself": 2, "bond_lengths_ang": {"Si": [2.28], "surface Ta": [2.62]}, "height_over_the_clean_face's_outermost_heavy_atom_ang": 1.9, "binding_energy_eV": {"r²SCAN": 199.96, "RPBE": 199.88, "PBEsol": 199.85}, "shifts": [{"from": "free Si2Cl6's Cl bonded to Si", "eV": {"r²SCAN": -3.22, "RPBE": -3.27, "PBEsol": -3.08}, "initial-state_part_in_r²SCAN_eV": -0.72, "final-state_part_in_r²SCAN_eV": -2.5}], "in_r²SCAN": {"bader_charge_without_and_with_the_hole_e": [-0.7, -0.07], "species'_gain_of_bader_electrons_with_the_hole": 0.61, "correction_for_the_hole's_images_already_included_eV": -0.01}}, {"line": "Si 2p3/2", "atom": "Si4", "which_is": "Si in Si2Cl6, bonded to 3 Cl, and to Ta of the surface", "atoms_like_it_with_itself": 1, "bond_lengths_ang": {"Cl": [2.07, 2.27, 2.28], "surface Ta": [2.82]}, "height_over_the_clean_face's_outermost_heavy_atom_ang": 2.1, "binding_energy_eV": {"r²SCAN": 102.02, "RPBE": 101.9, "PBEsol": 101.95}, "shifts": [{"from": "free Si2Cl6's Si bonded to 3 Cl and Si", "eV": {"r²SCAN": -3.88, "RPBE": -3.87, "PBEsol": -3.61}, "initial-state_part_in_r²SCAN_eV": -1.07, "final-state_part_in_r²SCAN_eV": -2.81}], "in_r²SCAN": {"bader_charge_without_and_with_the_hole_e": [1.48, 0.79], "species'_gain_of_bader_electrons_with_the_hole": 1.02, "correction_for_the_hole's_images_already_included_eV": 0.0}}, {"line": "Cl 2p3/2", "atom": "Cl5", "which_is": "Cl in Si2Cl6, bonded to Si", "atoms_like_it_with_itself": 1, "bond_lengths_ang": {"Si": [2.07]}, "height_over_the_clean_face's_outermost_heavy_atom_ang": 4.2, "doubt": "The hole draws much of an electron from the slab, although it lies over 4 Å above the surface. That state may be weak in a spectrum, whose main line would then lie higher.", "binding_energy_eV": {"r²SCAN": 199.84, "RPBE": 199.77, "PBEsol": 199.74}, "shifts": [{"from": "free Si2Cl6's Cl bonded to Si", "eV": {"r²SCAN": -3.34, "RPBE": -3.39, "PBEsol": -3.2}, "initial-state_part_in_r²SCAN_eV": -1.31, "final-state_part_in_r²SCAN_eV": -2.03}], "in_r²SCAN": {"bader_charge_without_and_with_the_hole_e": [-0.73, -0.07], "species'_gain_of_bader_electrons_with_the_hole": 0.69, "correction_for_the_hole's_images_already_included_eV": -0.07}}, {"line": "Ta 4f7/2", "atom": "Ta6", "which_is": "surface Ta bonded to 5 N, and to Cl of the species", "atoms_like_it_with_itself": 5, "bond_lengths_ang": {"N": [2.19, 2.19, 2.21, 2.21, 2.3], "species Cl": [2.59]}, "height_over_the_clean_face's_outermost_heavy_atom_ang": -0.6, "binding_energy_eV": {"r²SCAN": 23.99, "RPBE": 23.84, "PBEsol": 23.81}, "shifts": [{"from": "the substrate's own line", "eV": {"r²SCAN": -0.03, "RPBE": -0.07, "PBEsol": -0.08}, "initial-state_part_in_r²SCAN_eV": -0.11, "final-state_part_in_r²SCAN_eV": 0.08}], "in_r²SCAN": {"bader_charge_without_and_with_the_hole_e": [1.91, 1.41], "range_of_the_like_atoms'_initial-state_shifts_from_this_one_eV": [-0.06, 0.02], "correction_for_the_hole's_images_already_included_eV": 0.0}}, {"line": "N 1s", "atom": "N7", "which_is": "surface N bonded to 4 Ta, and to Si of the species", "atoms_like_it_with_itself": 1, "bond_lengths_ang": {"Ta": [2.19, 2.24, 2.25, 2.25], "species Si": [1.78]}, "height_over_the_clean_face's_outermost_heavy_atom_ang": 0.3, "binding_energy_eV": {"r²SCAN": 397.94, "RPBE": 397.98, "PBEsol": 398.16}, "shifts": [{"from": "the substrate's own line", "eV": {"r²SCAN": -0.48, "RPBE": -0.47, "PBEsol": -0.48}, "initial-state_part_in_r²SCAN_eV": -0.77, "final-state_part_in_r²SCAN_eV": 0.29}], "in_r²SCAN": {"bader_charge_without_and_with_the_hole_e": [-1.86, -1.53], "correction_for_the_hole's_images_already_included_eV": 0.0}}, {"line": "Ta 4f7/2", "atom": "Ta8", "which_is": "surface Ta bonded to 5 N, and to Si of the species", "atoms_like_it_with_itself": 1, "bond_lengths_ang": {"N": [2.19, 2.2, 2.22, 2.22, 2.35], "species Si": [2.82]}, "height_over_the_clean_face's_outermost_heavy_atom_ang": -0.6, "binding_energy_eV": {"r²SCAN": 23.8, "RPBE": 23.64, "PBEsol": 23.59}, "shifts": [{"from": "the substrate's own line", "eV": {"r²SCAN": -0.22, "RPBE": -0.28, "PBEsol": -0.3}, "initial-state_part_in_r²SCAN_eV": -0.39, "final-state_part_in_r²SCAN_eV": 0.17}], "in_r²SCAN": {"bader_charge_without_and_with_the_hole_e": [1.71, 1.19], "correction_for_the_hole's_images_already_included_eV": 0.0}}], "agreement_of_the_functionals": {"shifts_whose_sign_they_agree_on": 7, "shifts_whose_sign_they_disagree_on": 0, "other_shifts_within_0.1_eV_of_zero_in_one_or_more": 1, "their_mean_span": "0.18 eV, or 7% of the shifts' mean size"}, "clean_face's_top_atoms'_binding_energies_in_r²SCAN_eV": ["N bonded to 5 Ta, 0.0 Å deep: 397.65", "Ta bonded to 5 N, 0.7 Å deep: 23.85", "N bonded to 5 Ta, 0.6 Å deep: 397.33"], "structure": {"about": "In Å, with z along the outward normal. The atoms with lines are numbered, and the rest of the species and the slab's nearest atoms follow.", "cell_ang": [[12.409, 0.0, 0.0], [0.0, 12.409, 0.0], [0.0, 0.0, 20.0]], "atoms": ["Si1 0.00 0.00 0.00", "Cl2 -1.75 -1.79 -0.12", "Cl3 1.69 4.18 -0.13", "Si4 1.94 1.93 0.02", "Cl5 2.00 1.96 2.09", "Ta6 4.64 1.52 -2.70", "N7 -0.07 -0.09 -1.78", "Ta8 1.35 1.32 -2.67", "Cl -1.86 1.67 -0.19", "Cl 1.76 -1.79 -0.18", "Cl 4.20 1.65 -0.15", "N 4.57 1.25 -4.87", "N 6.22 3.00 -2.31", "N -0.07 2.99 -2.55", "N 3.00 3.00 -2.73", "N 6.07 -0.14 -2.42", "N 1.45 1.58 -4.87", "N 3.03 -0.12 -2.68", "Ta 1.37 -1.59 -2.63", "Ta -1.53 -1.58 -2.62", "Ta -1.55 1.35 -2.65", "Ta 1.37 4.62 -2.70", "Ta 5.98 2.97 -4.71", "Ta -0.04 -0.13 -4.70", "Ta 4.67 4.46 -2.78", "Ta 7.57 1.41 -2.78", "Ta 3.16 2.97 -4.88", "Ta 2.85 -0.12 -4.86", "Ta 6.26 -0.11 -4.76", "Ta -0.24 2.97 -4.78", "N 9.23 3.00 -2.72", "N 3.03 -3.24 -2.69", "N -0.05 -3.26 -2.51", "N -3.17 -3.23 -2.68", "N 9.16 -0.14 -2.63"]}, "run_times": ["the ground state of a slab in VASP, in PBEsol and then RPBE and then r²SCAN (104 atoms): 2,385 s on 16 vCPUs (Intel Xeon).", "a core hole of a slab in VASP, in PBEsol and then RPBE and then r²SCAN, 8 runs (104 atoms): 2,020 to 4,102 s each on 16 vCPUs (AMD EPYC, Intel Xeon)."]}